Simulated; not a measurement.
{"formula": "Ca2Fe2O5", "space_group": "Pnma", "property": "effective masses", "method": {"name": "r²SCAN+U without spin–orbit coupling or phonons, as the bare bands' conductivity masses, averaged over each edge's carriers at 300 K", "program": "The DFT code and BoltzTraP2 26.3.1"}, "notes": ["A carrier's mass is the harmonic mean over directions.", "The distance to the next band is the least at one k-point, among the states within 0.1 eV of the edge.", "The moments are held in their order, which a real crystal may have lost at 300 K. Another order, even of nearly the same energy, can halve or double a heavy mass.", "Values are capped at 50 mₑ. A heavier mass is only rough, and the interpolation's noise can make it far too light.", "These masses can depend strongly on the U, and with the same U two codes differed by a quarter in one of our tests. Real carriers in such a crystal may hop as small polarons, which are left out.", "Coordinates of k are in the reciprocal axes of the conventional cell.", "The remaining notes are on the crystal's structure and ground state.", "In our tests on oxides, the gap in r²SCAN with a U missed measured ones by 0.5 eV on average, and was about as often too wide as too narrow.", "r²SCAN+U can choose the wrong magnetic order, or give one to a crystal that really has none."], "caution": "Some of these results are doubtful; see the notes after them.", "structure": {"cell": {"a": 5.449, "b": 14.69, "c": 5.594}, "sites": [["Ca", "8d", 0.0282, 0.1083, 0.4785], ["Fe", "4a", 0, 0, 0], ["Fe", "4c", 0.054, 0.25, 0.9361], ["O", "4c", 0.4002, 0.25, 0.8723], ["O", "8d", 0.0299, 0.6406, 0.9229], ["O", "8d", 0.2285, 0.5179, 0.2714]], "relaxed_in": "r²SCAN+U (U = 2.5 eV on Fe)", "starting_structure": "a measured one from the Crystallography Open Database"}, "values": {"electron_mass_mₑ": 14, "electron_masses_by_direction_mₑ": {"along a": 5.5, "along b": 45, "along c": "over 50"}, "electron_density_of_states_mass_mₑ": 12, "effective_density_of_conduction_states_at_300_K_per_cm3": 9.9e+20, "conduction_bottom_at": "zone-boundary point k = (0.5, 0, 0)", "distance_to_the_next_conduction_band_of_its_spin_eV": 0.0, "hole_mass_mₑ": 0.78, "hole_masses_by_direction_mₑ": {"along a": 0.45, "along c": 0.62, "along b": "over 50"}, "hole_density_of_states_mass_mₑ": 2.0, "effective_density_of_valence_states_at_300_K_per_cm3": 6.9e+19, "valence_top_at": "zone-boundary point k = (0, 0, 0.5)", "distance_to_the_next_valence_band_of_its_spin_eV": 0.0}, "ground_state": {"method": "r²SCAN+U", "program": "dft", "energy_above_hull_meV_per_atom": 0, "magnetic_order": "antiferromagnetic"}, "notes_on_the_results": {"notes": ["Electrons, whose edge lies at the zone-boundary point k = (0.5, 0, 0): 5.49 mₑ along a, 44.9 along b and 90 along c, with a harmonic mean of 13.9. Their density-of-states mass, with all bands and valleys, is 11.6 mₑ. At the edge's own wavevector, the next band of its spin lies 0.03 eV higher. Among the states within 0.1 eV of the edge, that vertical distance falls to zero.", "Holes, whose edge lies at the zone-boundary point k = (0, 0, 0.5): 0.45 mₑ along a, 0.62 along c and 1300 along b, with a harmonic mean of 0.78. Their density-of-states mass, with all bands and valleys, is 1.96 mₑ. Two bands of one spin meet at the edge."], "on_the_method": {"known_error": "We have no test on magnets or on bands as narrow as its electrons', whose masses depend strongly on the functional and the U, and whose real carriers often hop as small polarons."}}, "run_times": {"this_property": ["r²SCAN+U single point with band energies, 9 runs (36 atoms, 100 k-points, spin-polarised): from 38 s (bands at 1 k-point) to 2.2 min (bands at 216 k-points) on 16 vCPUs (AMD EPYC), summing to 15 min.", "BoltzTraP2, band interpolation and Boltzmann transport (36 atoms, 32 bands, 576 irreducible k-points): 26 s on 4 vCPUs (Intel Xeon).", "Together these used 4.1 vCPU-hours."]}}